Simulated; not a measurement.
{"formula": "K3CrRh2Se6", "space_group": "C2/m", "property": "refractive index and optical absorption", "method": {"name": "r²SCAN by independent particles, moved to HSE06's gap, without excitons, local fields, phonons or spin–orbit coupling", "program": "dft", "known_error": "We have no test on magnets, and in our tests on 54 other crystals with direct gaps over 1.2 eV, it missed the refractive index measured below the gap by 3% on average."}, "notes": ["In a magnet one shift for all transitions is crude, and those within an ion's own shell, which colour many such crystals, are missing.", "HSE06 can open a false gap in a magnetic chalcogenide, pnictide or intermetallic compound of V, Cr, Fe, Co or Ni that is really a metal, or make a real gap far too wide: in one of our tests three times the measured one.", "The onsets share the error of HSE06's gap. In our tests on 44 magnetic insulators of 3d metals, HSE06 missed the measured gap, mostly an edge of absorption, by 0.7 eV on average, and was usually too wide.", "The remaining notes are on the crystal's structure and ground state.", "r²SCAN can choose the wrong magnetic order, or give one to a crystal that really has none."], "caution": "Some of these results are doubtful; see the notes after them.", "structure": {"cell": {"a": 6.642, "b": 11.507, "c": 7.579, "beta": 107}, "sites": [["K", "2a", 0, 0, 0], ["K", "4g", 0, 0.3339, 0], ["Cr", "2d", 0, 0.5, 0.5], ["Rh", "4h", 0, 0.1667, 0.5], ["Se", "4i", 0.2211, 0, 0.6748], ["Se", "8j", 0.2269, 0.3314, 0.6749]], "relaxed_in": "r²SCAN", "starting_structure": "a calculated one from the Alexandria database"}, "values": {"refractive_index_at_long_wavelengths": 2.9, "electronic_permittivity": 8.41, "refractive_index_at_589_nm": 3.63, "refractive_index_at_589_nm_by_polarisation": {"perpendicular to the ab plane": 2.99, "at 31° from a": 3.91, "at 31° from b": 3.92}, "birefringence_at_long_wavelengths": 0.521, "birefringence_at_589_nm": 0.928, "abbe_number": null, "onset_of_direct_absorption_at_1_per_μm_eV": 2.2, "onset_above_band_gap_eV": 0.28, "onset_of_direct_absorption_at_10_per_μm_eV": 2.31, "direct_absorption_at_589_nm_per_μm": 0.082, "efficiency_of_an_ideal_solar_cell_0.5_μm_thick_by_direct_absorption_percent": 16.3}, "ground_state": {"method": "r²SCAN", "program": "dft", "energy_above_hull_meV_per_atom": 12, "magnetic_order": "antiferromagnetic"}, "notes_on_the_results": {"notes": ["Every transition is moved up by 0.71 eV, which makes the least direct gap 2.07 eV, as in HSE06. The band gap in HSE06 is 1.93 eV, and without phonons nothing is absorbed between the two.", "The transition across r²SCAN's least direct gap is weak: its Kane energy 2|p|²/m is 0.04 eV, as a mean over polarisations. The first transition at that point whose mean Kane energy is 1 eV or more lies 0.58 eV higher.", "The polarisations' onsets lie close together: their spread, from where one reaches 1 per μm to where all do, is 0.05 eV.", "Up to 9 eV, the mean ε₂, smoothed by 0.1 eV, has peaks of 14 at 3.1 eV, 8.6 at 4.4 eV and 6.3 at 6.6 eV.", "Light of 589 nm lies above the direct gap, so the index there is the real part of a complex one, which we haven't tested and which can change fast with the wavelength. The mean index rises by 0.6445 from 656 to 486 nm, for an Abbe number of 4.1, which doesn't count, since the crystal absorbs at or near those wavelengths.", "Sunlight (AM1.5G) offers 16.3 mA/cm² above the band gap of 1.93 eV, of which a film 500 nm thick on a mirror, with no reflection at its front, absorbs 10.9 by direct transitions. With only the radiative loss of a perfect absorber with that gap, a film's efficiency would be 16.3%.", "The remaining notes are on the crystal's structure and ground state.", "Without a U, the gap in r²SCAN of a compound with moments on an open d shell can be several times too narrow."]}, "run_times": {"this_property": ["HSE06 single point with band energies (24 atoms, 18 k-points, bands at 12 k-points, spin-polarised): 2.6 min on 32 vCPUs (Intel Xeon).", "r²SCAN single point with independent-particle optics (24 atoms, 90 k-points, 304 bands, k·p interpolation between the k-points, spin-polarised): 9.6 min on 16 vCPUs (Intel Xeon).", "r²SCAN single point with independent-particle optics (24 atoms, 90 k-points, 1 k-point for the optics, 65 empty bands, spin-polarised): 2.3 min on 16 vCPUs (Intel Xeon).", "Together these used 4.5 vCPU-hours."]}}